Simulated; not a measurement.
{"formula": "CsHo2Ag3Te5", "space_group": "Cmcm", "property": "phonon spectrum", "method": {"name": "harmonic phonons by finite displacements in r²SCAN+rVV10", "program": "Our DFT code for the forces and phonopy 4.13 for the interpolation, with our own scripts for the force constants and sums", "known_error": "In our tests of r²SCAN on insulators without moments, the highest optical frequency at Γ, without any longitudinal shift, was typically 1.3% from the measured one (91 crystals) and the entropy at 298 K 1.2% (62), with nine in ten within about 6 and 4%, but one soft polar mode was 30% too low."}, "notes": ["The force constants are from frozen waves at 6 distinct wavevectors, on a superlattice that is at least 9 Å across.", "The LO–TO splitting is from Born charges and ε∞ found by perturbation theory in our DFT code with r²SCAN.", "The optical frequencies at Γ are without the shift of the longitudinal modes.", "On a superlattice under 10 Å across the displacements may be off by 5% or more, since it has few of the long waves on which they rest.", "The sums over the modes are given whether or not the crystal survives to each temperature, and leave out anharmonicity and thermal expansion.", "The sums also lack the part of the 4f electrons that are held in the core.", "An instability between the calculated wavevectors could be missed, as could a weak one to a uniform strain.", "The Debye temperature is that of a Debye spectrum with the same mean frequency, and can lie far from the usual one, which rests on the sound waves.", "The dispersion's lines are in the reciprocal axes of the conventional cell, and run from Γ up to the wave that doubles the primitive cell. A point with * is interpolated, which is least sure for the lowest branches, and can make a real mode imaginary. At ζ = 0 the longitudinal modes have their shift for that direction. On a superlattice under 10 Å across, a low mode with * can be off by half or more, as one was in our test of HfVGe.", "Wavevectors q are in the reciprocal axes of the conventional cell. After ≡ comes the shortest equivalent one.", "Our tests of these vibrations against measurement had no crystal with a partly filled 4f shell in the core.", "The values leave out spin–orbit coupling.", "The remaining notes are on the crystal's structure and ground state.", "Ho is calculated as trivalent, with its 4f electrons held in the core, so their moment and levels are left out. Its PAW file is pslibrary's, regenerated with an added f projector that was set by agreement with VASP.", "r²SCAN+rVV10 puts Cu's and Ag's filled d levels too high, so such a compound's gap is typically 0.6 to 1.1 eV too narrow, and can close.", "With spin–orbit coupling a gap in r²SCAN+rVV10 is usually too narrow, so it needn't be nearer the real one than the gap without.", "The ground state's values with spin–orbit coupling are our DFT code's without it, plus the changes that VASP finds in r²SCAN, since our DFT code can't add it with our PAW files that hold 4f electrons in the core."], "caution": "The crystal's structure or ground state is in some doubt; see the notes after the results.", "values": {"has_imaginary_modes": false, "highest_frequency_cm-1": 155, "optical_frequencies_at_gamma_cm-1": [24, 25, 27, 30, 34, 37, 37, 38, 38, 39, 49, 50, 53, 53, 55, 56, 57, 59, 62, 63, 63, 64, 64, 66, 73, 75, 77, 79, 79, 83, 83, 92, 93, 96, 97, 97, 98, 109, 112, 117, 117, 118, 119, 123, 126, 126, 127, 127, 130, 130, 130, 130, 130, 134, 135, 137, 141, 143, 145, 146, 146, 148, 148], "highest_longitudinal_frequency_at_gamma_cm-1": 155, "frequencies_at_zone_boundary_cm-1": {"q = (0, 0, 1/2)": [14, 14, 15, 15, 27, 27, 32, 32, 36, 36, 38, 38, 42, 42, 52, 52, 52, 52, 58, 58, 60, 60, 63, 63, 63, 63, 73, 73, 75, 75, 80, 80, 83, 83, 93, 93, 96, 96, 98, 98, 109, 109, 119, 119, 121, 121, 125, 125, 127, 127, 130, 130, 130, 130, 132, 132, 135, 135, 143, 143, 144, 144, 146, 146, 152, 152], "q = (1, 0, 0) ≡ (0, 1, 0)": [22, 27, 28, 29, 30, 30, 33, 34, 34, 37, 37, 45, 45, 52, 53, 54, 54, 58, 60, 61, 61, 61, 62, 63, 63, 65, 68, 71, 73, 75, 76, 78, 79, 84, 92, 93, 96, 96, 97, 97, 106, 110, 110, 114, 117, 120, 121, 126, 126, 126, 128, 130, 130, 130, 130, 135, 136, 140, 143, 143, 144, 146, 146, 148, 152, 155], "q = (1, 0, 1/2) ≡ (0, 1, 1/2)": [24, 24, 28, 28, 31, 31, 33, 33, 37, 37, 40, 40, 49, 49, 53, 53, 55, 55, 58, 58, 62, 62, 62, 62, 67, 67, 70, 70, 72, 72, 77, 77, 82, 82, 93, 93, 96, 96, 97, 97, 106, 106, 115, 115, 118, 118, 126, 126, 126, 126, 126, 126, 130, 130, 134, 134, 136, 136, 143, 143, 146, 146, 147, 147, 153, 153], "q = (1/2, 1/2, 0)": [30, 31, 32, 38, 39, 42, 42, 44, 46, 48, 49, 49, 52, 53, 54, 56, 58, 59, 59, 59, 61, 61, 63, 65, 66, 71, 73, 76, 76, 81, 83, 87, 88, 90, 91, 94, 103, 105, 105, 106, 109, 109, 113, 114, 119, 122, 125, 126, 126, 126, 129, 129, 130, 131, 136, 137, 139, 139, 141, 143, 144, 145, 145, 146, 148, 148], "q = (1/2, 1/2, 1/2)": [31, 31, 34, 34, 42, 42, 44, 44, 47, 47, 49, 49, 54, 54, 54, 54, 55, 55, 59, 59, 61, 61, 63, 63, 69, 69, 75, 75, 77, 77, 86, 86, 89, 89, 92, 92, 104, 104, 105, 105, 108, 108, 113, 113, 121, 121, 125, 125, 127, 127, 128, 128, 131, 131, 136, 136, 139, 139, 143, 143, 144, 144, 146, 146, 148, 148]}, "dispersion_cm-1": {"(ζ, 0, 0)": {"ζ = 0": [0, 0, 0, 24, 25, 27, 30, 34, 37, 37, 38, 38, 39, 49, 51, 53, 53, 55, 56, 57, 59, 63, 63, 63, 64, 64, 66, 73, 75, 77, 79, 79, 83, 83, 92, 93, 96, 97, 97, 109, 111, 112, 117, 117, 118, 119, 123, 126, 126, 127, 129, 130, 130, 130, 131, 134, 135, 137, 141, 143, 143, 145, 146, 148, 148, 155], "ζ = 1/2*": [30, 30, 36, 40, 40, 42, 43, 44, 44, 45, 48, 48, 53, 53, 53, 54, 55, 59, 60, 60, 63, 63, 64, 64, 66, 72, 73, 75, 77, 81, 83, 87, 88, 90, 92, 94, 103, 105, 105, 105, 107, 110, 112, 115, 119, 122, 125, 125, 126, 126, 128, 129, 130, 131, 135, 137, 139, 139, 141, 143, 144, 145, 145, 146, 148, 148], "ζ = 1": [22, 27, 28, 29, 30, 30, 33, 34, 34, 37, 37, 45, 45, 52, 53, 54, 54, 58, 60, 61, 61, 61, 62, 63, 63, 65, 68, 71, 73, 75, 76, 78, 79, 84, 92, 93, 96, 96, 97, 97, 106, 110, 110, 114, 117, 120, 121, 126, 126, 126, 128, 130, 130, 130, 130, 135, 136, 140, 143, 143, 144, 146, 146, 148, 152, 155]}, "(0, ζ, 0)": {"ζ = 0": [0, 0, 0, 24, 25, 27, 30, 34, 37, 37, 38, 38, 39, 49, 50, 53, 53, 55, 56, 57, 59, 63, 63, 63, 64, 64, 67, 73, 75, 78, 79, 79, 83, 86, 92, 93, 96, 97, 97, 98, 109, 112, 117, 117, 118, 119, 123, 126, 126, 127, 127, 129, 130, 130, 130, 134, 135, 137, 141, 143, 145, 146, 146, 146, 148, 153], "ζ = 1/2*": [15, 17, 26, 26, 29, 29, 30, 34, 34, 36, 37, 44, 45, 50, 51, 52, 53, 54, 57, 59, 59, 62, 62, 63, 63, 66, 69, 70, 74, 77, 81, 82, 82, 83, 90, 93, 96, 97, 97, 98, 107, 110, 113, 116, 118, 120, 122, 126, 127, 127, 128, 130, 130, 130, 130, 135, 135, 139, 141, 142, 145, 146, 146, 147, 149, 154], "ζ = 1": [22, 27, 28, 29, 30, 30, 33, 34, 34, 37, 37, 45, 45, 52, 53, 54, 54, 58, 60, 61, 61, 61, 62, 63, 63, 65, 68, 71, 73, 75, 76, 78, 79, 84, 92, 93, 96, 96, 97, 97, 106, 110, 110, 114, 117, 120, 121, 126, 126, 126, 128, 130, 130, 130, 130, 135, 136, 140, 143, 143, 144, 146, 146, 148, 152, 155]}, "(0, 0, ζ)": {"ζ = 0": [0, 0, 0, 24, 25, 27, 30, 34, 37, 37, 38, 38, 39, 49, 50, 53, 53, 55, 56, 57, 59, 63, 63, 63, 65, 65, 66, 73, 75, 77, 79, 80, 83, 83, 92, 93, 96, 97, 97, 98, 110, 112, 117, 118, 119, 123, 126, 126, 127, 127, 129, 130, 130, 130, 131, 132, 134, 137, 141, 143, 145, 146, 146, 148, 148, 153], "ζ = 1/4*": [7, 8, 14, 20, 21, 30, 33, 34, 36, 37, 37, 38, 39, 47, 51, 53, 53, 53, 57, 58, 59, 61, 62, 63, 63, 66, 71, 73, 75, 77, 78, 80, 83, 83, 92, 93, 96, 97, 97, 98, 109, 110, 118, 119, 119, 122, 125, 125, 127, 127, 130, 130, 130, 130, 131, 133, 134, 137, 141, 143, 145, 146, 146, 146, 150, 153], "ζ = 1/2": [14, 14, 15, 15, 27, 27, 32, 32, 36, 36, 38, 38, 42, 42, 52, 52, 52, 52, 58, 58, 60, 60, 63, 63, 63, 63, 73, 73, 75, 75, 80, 80, 83, 83, 93, 93, 96, 96, 98, 98, 109, 109, 119, 119, 121, 121, 125, 125, 127, 127, 130, 130, 130, 130, 132, 132, 135, 135, 143, 143, 144, 144, 146, 146, 152, 152]}}, "density_of_states": {"bin_width_cm-1": 10, "percent_of_modes": [0, 0, 3, 7, 10, 10, 9, 8, 6, 4, 5, 6, 11, 9, 11, 1]}, "mean_frequency_cm-1": 89, "mean_frequency_by_element_cm-1": {"Cs": 61, "Ag": 77, "Ho": 85, "Te": 104}, "debye_temperature_of_the_mean_frequency_K": 172, "widest_gap_cm-1": 0, "zero_point_energy_meV_per_atom": 16.6, "vibrational_free_energy_meV_per_atom": {"50 K": 15, "100 K": 6, "200 K": -28, "298 K": -73, "600 K": -256, "1000 K": -559}, "vibrational_entropy_J_per_K_mol_atoms": {"50 K": 10.5, "100 K": 23.4, "200 K": 39.2, "298 K": 48.9, "600 K": 66.2, "1000 K": 78.9}, "isochoric_heat_capacity_J_per_K_mol_atoms": {"50 K": 14.9, "100 K": 21.4, "200 K": 24.0, "298 K": 24.5, "600 K": 24.8, "1000 K": 24.9}, "isochoric_specific_heat_at_298_K_J_per_g_K": 0.189, "mean_on_site_force_constant_N_per_m": {"Cs": 31, "Ag": 46, "Ho": 83, "Te": 92}, "rms_displacement_along_one_axis_at_298_K_Å": {"Cs": 0.14, "Ag": 0.151, "Ho": 0.112, "Te": 0.112}, "rms_displacement_along_one_axis_at_0_K_Å": {"Cs": 0.048, "Ag": 0.051, "Ho": 0.039, "Te": 0.04}, "rms_displacement_by_axis_at_298_K_Å": {"Cs": {"a": 0.144, "b": 0.138, "c": 0.138}, "Ag": {"a": 0.148, "b": 0.145, "c": 0.16}, "Ho": {"a": 0.11, "b": 0.119, "c": 0.108}, "Te": {"a": 0.113, "b": 0.112, "c": 0.11}}}, "structure": {"cell": {"a": 4.509, "b": 16.222, "c": 18.434}, "sites": [["Cs", "4c", 0, 0.0563, 0.25], ["Ag", "4c", 0, 0.3405, 0.25], ["Ag", "8f", 0, 0.4186, 0.5345], ["Ho", "8f", 0, 0.193, 0.5945], ["Te", "4c", 0, 0.7429, 0.25], ["Te", "8f", 0, 0.177, 0.0711], ["Te", "8f", 0, 0.4345, 0.119]], "relaxed_in": "r²SCAN+rVV10", "starting_structure": "a measured one from the Crystallography Open Database"}, "ground_state": {"method": "r²SCAN+rVV10", "program": "our DFT code", "energy_above_hull_meV_per_atom": 0, "magnetic_order_without_4f_moments": "none"}, "notes_on_the_results": {"notes": ["The zone's boundary is listed only where a wave doubles the cell. The softest mode there has 44% of its kinetic energy on Te, 24% on Ho and 23% on Ag, and moves the atoms mostly along a.", "The spectrum has no gap wider than 6 cm⁻¹.", "The remaining notes are on the crystal's structure and ground state.", "The ground state's band edges weren't searched for again with spin–orbit coupling, so its gap with that may be too wide."]}, "run_times": {"this_property": ["Our DFT code, r²SCAN+rVV10 single point, 91 runs: from 34 s (22 atoms, 56 k-points) to 5.2 min (44 atoms, 28 k-points) on 16 vCPUs (Intel Xeon), summing to 3.9 h.", "Our DFT code, r²SCAN DFPT permittivity and Born charges with their ground state (22 atoms, 40 k-points, 144-point k-mesh for the field's response in a reduced basis): 30 min on 16 vCPUs (Intel Xeon).", "phonopy, phonon spectrum and thermal properties from given force constants (22 atoms): 7 s on 4 vCPUs (Intel Xeon).", "phonopy, phonon density of states from given force constants (22 atoms): 2 s on 4 vCPUs (Intel Xeon).", "phonopy, phonon dispersion from given force constants (22 atoms): 2 s on 4 vCPUs (Intel Xeon).", "Together these used 70 vCPU-hours."]}}